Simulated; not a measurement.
{"formula": "Mo4Fe2C", "space_group": "Fd-3m", "property": "magnetocrystalline anisotropy and orbital moments", "method": {"name": "r²SCAN with spin–orbit coupling, by second variation with a local stand-in for r²SCAN's exchange–correlation kernel in the spins' response", "program": "dft", "known_error": "We haven't tested its orbital moments against measurements."}, "notes": ["Orbital moments are means over a site's atoms, within atomic spheres, in second variation, and positive where parallel to the atom's spin.", "The finest k-mesh has 125 points, with 198 empty bands and a smearing of 0.1 eV.", "An element's sites are numbered as they come in the structure.", "The remaining notes are on the crystal's structure and ground state.", "r²SCAN puts the magnetic metals Cr, Fe and Co too low in energy beside many of their compounds, so one that has been made can seem unstable, most of all where that element is among its competing phases.", "r²SCAN can give a metal moments that are too large, or that the real one lacks, and can choose the wrong order."], "structure": {"origin_choice": 2, "cell": {"a": 11.343}, "sites": [["Mo", "16c", 0, 0, 0], ["Mo", "48f", 0.4353, 0.125, 0.125], ["Fe", "32e", 0.2088, 0.2088, 0.2088], ["C", "16d", 0.5, 0.5, 0.5]], "relaxed_in": "r²SCAN", "starting_structure": "a calculated one from the Materials Project"}, "values": {"anisotropy_constant_MJ_per_m3": null, "spin_magnetisation_T": 0.53, "orbital_moments_μB": {"spins along a": {"Mo1": -0.008, "Mo2": -0.005, "Fe": 0.064}}}, "ground_state": {"method": "r²SCAN", "program": "dft", "energy_above_hull_meV_per_atom": 83, "magnetic_order": "ferromagnetic"}, "notes_on_the_results": {"notes": ["Spin–orbit coupling is added to the collinear state by second variation. In r²SCAN the spin moments within atomic spheres are Mo1 −0.37, Fe 2.45 μB.", "The crystal and its order are cubic, so to second order in the coupling no direction is favoured. The fourth-order constant that is left isn't calculated. In a metal it is usually some hundredths of a MJ/m³, but can be much more where an atom has a large orbital moment."]}, "run_times": {"this_property": ["r²SCAN single point with force-theorem magnetic anisotropy (28 atoms, 5×5×5 k-mesh, spin-polarised): 71 s on 16 vCPUs (AMD EPYC)."]}}